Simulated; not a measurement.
{"material": "amorphous Ge₀.₆Hf₀.₄O₂ on GaN", "family": "amorphous insulators on GaN and silicon carbide", "design": {"channel": "GaN", "host": "Ge", "guest": "Hf", "share": 0.4, "nitrogen": 0}, "what": "one periodic stack of amorphous Ge₀.₆Hf₀.₄O₂ and GaN(0001), with two interfaces", "formula": "Ga120Hf15Ge23H18N120O85", "method": "Quenched from the melt with the learned potential PET-MAD, and partly relaxed in r²SCAN with the channel's inner planes held. The barriers use this stack's line-up, HSE06 edges for the channel, and dielectric-dependent PBE0 edges for the vibrating glass. The channel is two mirrored halves, whose backs are capped with hydrogen and face each other across a gap.", "check_against_measurements": {"summary": "Barriers for holes were compared with 18 photoemission values from three groups, mostly of simple oxides on GaN. A change of insulator within one group's values was 0.63 eV off, against 1.03 eV for predicting no change, but among the metal oxides alone it was hardly better than predicting no change. Barriers for electrons failed the same check (1.6 eV off, no better than no change), and oxynitrides, the interface's own dipole and the other properties are unchecked.", "properties": {"barrier for holes": {"bar": "missed, with an error in a change of 0.63 eV, where 0.5 was allowed and predicting no change gives 1.03", "least_change_taken_as_resolved": "0.65 eV"}}, "failed": {"barrier for electrons": "an error in a change of 1.63 eV, against a bar of 0.50 and 1.60 for predicting no change"}}, "known_limit": "Against 12 measured cases on GaN and SiC, ten of this method's conduction edges were within about 0.8 eV, as often high as low. MgO's was about 3 eV too low, and that of an oxide of Al and Ti 1.5 eV too high. So a change in the barrier for electrons between insulators was no better than predicting none.", "caveats": ["By our own rule, a cell is partly crystallised if its cations' strongest Bragg peak is over half a perfect crystal's. Glassy ones have 0.15 to 0.4 of it, and some lie between.", "The hybrid's gaps of these glasses can miss those of real films by about 2 eV either way. Silica's is 9.9 eV against a measured 8.9 (Afanas'ev and Stesmans, 2000), and MgO's barriers on GaN are 2.3 eV for holes and 0.1 for electrons, against a measured 1.2 and 2.8 (Supardan and colleagues, 2019)."], "quench_ps": 13.8, "partly_crystallised": false, "strongest_bragg_peak_of_the_cations": 0.216, "barriers_ev": {"electrons": 0.698, "holes": 2.006}, "r2scan_gap_at_one_k_point_ev": 2.412, "largest_force_left_ev_angstrom": 0.064, "structure_from_learned_potential": {"lattice_angstrom": [[9.567, 5.524, 0.0], [-9.567, 5.524, 0.0], [0.0, 0.0, 48.428]], "sites_fractional": [["Ga", 0.9966, 0.4966, 0.58], ["Ga", 0.162, 0.8356, 0.5796], ["Ga", 0.9941, 0.9976, 0.5788], ["Ga", 0.1625, 0.3333, 0.5793], ["Ga", 0.3271, 0.6622, 0.578], ["Ga", 0.3364, 0.1692, 0.58], ["Ga", 0.4971, 0.5011, 0.578], ["Ga", 0.666, 0.8347, 0.5785], ["Ga", 0.4944, 0.9982, 0.5801], ["Ga", 0.6688, 0.3364, 0.5791], ["Ga", 0.8341, 0.666, 0.5783], ["Ga", 0.8323, 0.1632, 0.581], ["N", 0.1619, 0.6677, 0.5668], ["N", 0.3312, 0.0014, 0.5664], ["N", 0.1667, 0.1653, 0.5677], ["N", 0.3305, 0.4987, 0.565], ["N", 0.496, 0.8323, 0.5662], ["N", 0.5002, 0.3335, 0.5658], ["N", 0.6664, 0.6677, 0.5662], ["N", 0.8304, 0.9997, 0.565], ["N", 0.6634, 0.1651, 0.5679], ["N", 0.833, 0.4988, 0.5654], ["N", 0.9985, 0.8348, 0.565], ["N", 0.994, 0.3298, 0.5657], ["Ga", 0.1654, 0.6667, 0.5262], ["Ga", 0.3331, 0.0003, 0.526], ["Ga", 0.1669, 0.1665, 0.5265], ["Ga", 0.3327, 0.4996, 0.5254], ["Ga", 0.4996, 0.8334, 0.5259], ["Ga", 0.5001, 0.333, 0.5257], ["Ga", 0.667, 0.6671, 0.5258], ["Ga", 0.8331, 0.0005, 0.5255], ["Ga", 0.6667, 0.1663, 0.5267], ["Ga", 0.8337, 0.4997, 0.5256], ["Ga", 0.0, 0.8338, 0.5255], ["Ga", 0.9987, 0.3326, 0.526], ["N", 0.0, 0.5, 0.5125], ["N", 0.1667, 0.8333, 0.5125], ["N", 0.0, 0.0, 0.5125], ["N", 0.1667, 0.3333, 0.5125], ["N", 0.3333, 0.6667, 0.5125], ["N", 0.3333, 0.1667, 0.5125], ["N", 0.5, 0.5, 0.5125], ["N", 0.6667, 0.8333, 0.5125], ["N", 0.5, 0.0, 0.5125], ["N", 0.6667, 0.3333, 0.5125], ["N", 0.8333, 0.6667, 0.5125], ["N", 0.8333, 0.1667, 0.5125], ["Ga", 0.0, 0.5, 0.4721], ["Ga", 0.1667, 0.8333, 0.4721], ["Ga", 0.0, 0.0, 0.4721], ["Ga", 0.1667, 0.3333, 0.4721], ["Ga", 0.3333, 0.6667, 0.4721], ["Ga", 0.3333, 0.1667, 0.4721], ["Ga", 0.5, 0.5, 0.4721], ["Ga", 0.6667, 0.8333, 0.4721], ["Ga", 0.5, 0.0, 0.4721], ["Ga", 0.6667, 0.3333, 0.4721], ["Ga", 0.8333, 0.6667, 0.4721], ["Ga", 0.8333, 0.1667, 0.4721], ["N", 0.1667, 0.6667, 0.4589], ["N", 0.3333, 1.0, 0.4589], ["N", 0.1667, 0.1667, 0.4589], ["N", 0.3333, 0.5, 0.4589], ["N", 0.5, 0.8333, 0.4589], ["N", 0.5, 0.3333, 0.4589], ["N", 0.6667, 0.6667, 0.4589], ["N", 0.8333, 1.0, 0.4589], ["N", 0.6667, 0.1667, 0.4589], ["N", 0.8333, 0.5, 0.4589], ["N", 0.0, 0.8333, 0.4589], ["N", 1.0, 0.3333, 0.4589], ["Ga", 0.1667, 0.6667, 0.4185], ["Ga", 0.3333, 1.0, 0.4185], ["Ga", 0.1667, 0.1667, 0.4185], ["Ga", 0.3333, 0.5, 0.4185], ["Ga", 0.5, 0.8333, 0.4185], ["Ga", 0.5, 0.3333, 0.4185], ["Ga", 0.6667, 0.6667, 0.4185], ["Ga", 0.8333, 1.0, 0.4185], ["Ga", 0.6667, 0.1667, 0.4185], ["Ga", 0.8333, 0.5, 0.4185], ["Ga", 0.0, 0.8333, 0.4185], ["Ga", 1.0, 0.3333, 0.4185], ["N", 0.0, 0.5, 0.4053], ["N", 0.1667, 0.8333, 0.4053], ["N", 0.0, 0.0, 0.4053], ["N", 0.1667, 0.3333, 0.4053], ["N", 0.3333, 0.6667, 0.4053], ["N", 0.3333, 0.1667, 0.4053], ["N", 0.5, 0.5, 0.4053], ["N", 0.6667, 0.8333, 0.4053], ["N", 0.5, 0.0, 0.4053], ["N", 0.6667, 0.3333, 0.4053], ["N", 0.8333, 0.6667, 0.4053], ["N", 0.8333, 0.1667, 0.4053], ["Ga", 0.0, 0.5, 0.3649], ["Ga", 0.1667, 0.8333, 0.3649], ["Ga", 0.0, 0.0, 0.3649], ["Ga", 0.1667, 0.3333, 0.3649], ["Ga", 0.3333, 0.6667, 0.3649], ["Ga", 0.3333, 0.1667, 0.3649], ["Ga", 0.5, 0.5, 0.3649], ["Ga", 0.6667, 0.8333, 0.3649], ["Ga", 0.5, 0.0, 0.3649], ["Ga", 0.6667, 0.3333, 0.3649], ["Ga", 0.8333, 0.6667, 0.3649], ["Ga", 0.8333, 0.1667, 0.3649], ["N", 0.1667, 0.6667, 0.3516], ["N", 0.3333, 1.0, 0.3516], ["N", 0.1667, 0.1667, 0.3516], ["N", 0.3333, 0.5, 0.3516], ["N", 0.5, 0.8333, 0.3516], ["N", 0.5, 0.3333, 0.3516], ["N", 0.6667, 0.6667, 0.3516], ["N", 0.8333, 1.0, 0.3516], ["N", 0.6667, 0.1667, 0.3516], ["N", 0.8333, 0.5, 0.3516], ["N", 0.0, 0.8333, 0.3516], ["N", 1.0, 0.3333, 0.3516], ["H", 0.3333, 1.0, 0.3306], ["H", 0.1667, 0.1667, 0.3306], ["H", 0.3333, 0.5, 0.3306], ["H", 0.5, 0.8333, 0.3306], ["H", 0.6667, 0.6667, 0.3306], ["H", 0.6667, 0.1667, 0.3306], ["H", 0.8333, 0.5, 0.3306], ["H", 0.0, 0.8333, 0.3306], ["H", 1.0, 0.3333, 0.3306], ["Ga", 0.0138, 0.501, 0.0001], ["Ga", 0.1727, 0.8367, 0.999], ["Ga", 0.0033, 0.0044, 0.0004], ["Ga", 0.1785, 0.3358, 0.9992], ["Ga", 0.3205, 0.6575, 0.0015], ["Ga", 0.3364, 0.1648, 0.0009], ["Ga", 0.5039, 0.5007, 0.0033], ["Ga", 0.6681, 0.8267, 0.9986], ["Ga", 0.5015, 0.9991, 0.002], ["Ga", 0.6697, 0.3296, 0.9978], ["Ga", 0.8359, 0.6655, 0.9985], ["Ga", 0.8286, 0.1597, 0.9993], ["N", 0.1656, 0.6711, 0.0151], ["N", 0.3351, 0.9995, 0.0147], ["N", 0.1701, 0.167, 0.0138], ["N", 0.3356, 0.5019, 0.0146], ["N", 0.4971, 0.8247, 0.0113], ["N", 0.5042, 0.3314, 0.0131], ["N", 0.6748, 0.6681, 0.0143], ["N", 0.8326, 0.9962, 0.0132], ["N", 0.6691, 0.166, 0.0142], ["N", 0.8406, 0.4983, 0.011], ["N", 0.0034, 0.8355, 0.0115], ["N", 0.0026, 0.3269, 0.0113], ["Ga", 0.1664, 0.6678, 0.0545], ["Ga", 0.333, 0.9996, 0.054], ["Ga", 0.1671, 0.1667, 0.0537], ["Ga", 0.3331, 0.5, 0.0543], ["Ga", 0.5001, 0.832, 0.053], ["Ga", 0.5008, 0.3321, 0.0534], ["Ga", 0.669, 0.6681, 0.0539], ["Ga", 0.8332, 0.9996, 0.0533], ["Ga", 0.6675, 0.1674, 0.0537], ["Ga", 0.8341, 0.4996, 0.0524], ["Ga", 0.0007, 0.8336, 0.0526], ["Ga", 0.0001, 0.3318, 0.0527], ["N", 0.0, 0.5, 0.0668], ["N", 0.1667, 0.8333, 0.0668], ["N", 0.0, 0.0, 0.0668], ["N", 0.1667, 0.3333, 0.0668], ["N", 0.3333, 0.6667, 0.0668], ["N", 0.3333, 0.1667, 0.0668], ["N", 0.5, 0.5, 0.0668], ["N", 0.6667, 0.8333, 0.0668], ["N", 0.5, 0.0, 0.0668], ["N", 0.6667, 0.3333, 0.0668], ["N", 0.8333, 0.6667, 0.0668], ["N", 0.8333, 0.1667, 0.0668], ["Ga", 0.0, 0.5, 0.1073], ["Ga", 0.1667, 0.8333, 0.1073], ["Ga", 0.0, 0.0, 0.1073], ["Ga", 0.1667, 0.3333, 0.1073], ["Ga", 0.3333, 0.6667, 0.1073], ["Ga", 0.3333, 0.1667, 0.1073], ["Ga", 0.5, 0.5, 0.1073], ["Ga", 0.6667, 0.8333, 0.1073], ["Ga", 0.5, 0.0, 0.1073], ["Ga", 0.6667, 0.3333, 0.1073], ["Ga", 0.8333, 0.6667, 0.1073], ["Ga", 0.8333, 0.1667, 0.1073], ["N", 0.1667, 0.6667, 0.1205], ["N", 0.3333, 1.0, 0.1205], ["N", 0.1667, 0.1667, 0.1205], ["N", 0.3333, 0.5, 0.1205], ["N", 0.5, 0.8333, 0.1205], ["N", 0.5, 0.3333, 0.1205], ["N", 0.6667, 0.6667, 0.1205], ["N", 0.8333, 1.0, 0.1205], ["N", 0.6667, 0.1667, 0.1205], ["N", 0.8333, 0.5, 0.1205], ["N", 0.0, 0.8333, 0.1205], ["N", 1.0, 0.3333, 0.1205], ["Ga", 0.1667, 0.6667, 0.1609], ["Ga", 0.3333, 1.0, 0.1609], ["Ga", 0.1667, 0.1667, 0.1609], ["Ga", 0.3333, 0.5, 0.1609], ["Ga", 0.5, 0.8333, 0.1609], ["Ga", 0.5, 0.3333, 0.1609], ["Ga", 0.6667, 0.6667, 0.1609], ["Ga", 0.8333, 1.0, 0.1609], ["Ga", 0.6667, 0.1667, 0.1609], ["Ga", 0.8333, 0.5, 0.1609], ["Ga", 0.0, 0.8333, 0.1609], ["Ga", 1.0, 0.3333, 0.1609], ["N", 0.0, 0.5, 0.1741], ["N", 0.1667, 0.8333, 0.1741], ["N", 0.0, 0.0, 0.1741], ["N", 0.1667, 0.3333, 0.1741], ["N", 0.3333, 0.6667, 0.1741], ["N", 0.3333, 0.1667, 0.1741], ["N", 0.5, 0.5, 0.1741], ["N", 0.6667, 0.8333, 0.1741], ["N", 0.5, 0.0, 0.1741], ["N", 0.6667, 0.3333, 0.1741], ["N", 0.8333, 0.6667, 0.1741], ["N", 0.8333, 0.1667, 0.1741], ["Ga", 0.0, 0.5, 0.2145], ["Ga", 0.1667, 0.8333, 0.2145], ["Ga", 0.0, 0.0, 0.2145], ["Ga", 0.1667, 0.3333, 0.2145], ["Ga", 0.3333, 0.6667, 0.2145], ["Ga", 0.3333, 0.1667, 0.2145], ["Ga", 0.5, 0.5, 0.2145], ["Ga", 0.6667, 0.8333, 0.2145], ["Ga", 0.5, 0.0, 0.2145], ["Ga", 0.6667, 0.3333, 0.2145], ["Ga", 0.8333, 0.6667, 0.2145], ["Ga", 0.8333, 0.1667, 0.2145], ["N", 0.1667, 0.6667, 0.2277], ["N", 0.3333, 1.0, 0.2277], ["N", 0.1667, 0.1667, 0.2277], ["N", 0.3333, 0.5, 0.2277], ["N", 0.5, 0.8333, 0.2277], ["N", 0.5, 0.3333, 0.2277], ["N", 0.6667, 0.6667, 0.2277], ["N", 0.8333, 1.0, 0.2277], ["N", 0.6667, 0.1667, 0.2277], ["N", 0.8333, 0.5, 0.2277], ["N", 0.0, 0.8333, 0.2277], ["N", 1.0, 0.3333, 0.2277], ["H", 0.3333, 1.0, 0.2488], ["H", 0.1667, 0.1667, 0.2488], ["H", 0.3333, 0.5, 0.2488], ["H", 0.5, 0.8333, 0.2488], ["H", 0.6667, 0.6667, 0.2488], ["H", 0.6667, 0.1667, 0.2488], ["H", 0.8333, 0.5, 0.2488], ["H", 0.0, 0.8333, 0.2488], ["H", 1.0, 0.3333, 0.2488], ["O", 0.9435, 0.9629, 0.6158], ["Hf", 0.4785, 0.8169, 0.6371], ["O", 0.0283, 0.7841, 0.8171], ["O", 0.2109, 0.8326, 0.9621], ["O", 0.6846, 0.4721, 0.7158], ["O", 0.6533, 0.0155, 0.8117], ["O", 0.4065, 0.2411, 0.7328], ["O", 0.3231, 0.6548, 0.6164], ["O", 0.9379, 0.1089, 0.6661], ["O", 0.6137, 0.3792, 0.77], ["O", 0.8179, 0.1358, 0.6183], ["O", 0.6997, 0.8356, 0.9609], ["O", 0.8655, 0.9225, 0.8028], ["Ge", 0.4273, 0.4703, 0.9407], ["O", 0.6634, 0.2828, 0.9036], ["Hf", 0.9855, 0.5483, 0.8799], ["O", 0.4326, 0.7689, 0.8393], ["Hf", 0.7451, 0.8793, 0.697], ["Ge", 0.295, 0.5954, 0.8355], ["O", 0.7117, 0.2478, 0.6669], ["O", 0.3024, 0.5356, 0.8019], ["O", 0.9859, 0.6833, 0.7312], ["O", 0.4483, 0.0452, 0.9183], ["O", 0.5375, 0.401, 0.6659], ["Ge", 0.8223, 0.0001, 0.6371], ["Hf", 0.4645, 0.4249, 0.8398], ["Ge", 0.1184, 0.178, 0.6697], ["O", 0.6166, 0.5487, 0.9201], ["O", 0.6531, 0.85, 0.6167], ["O", 0.3548, 0.5728, 0.9296], ["O", 0.4908, 0.4861, 0.6155], ["Ge", 0.8101, 0.2095, 0.7349], ["Ge", 0.8833, 0.7922, 0.7431], ["O", 0.4991, 0.8087, 0.7822], ["O", 0.6594, 0.9542, 0.6635], ["Ge", 0.3597, 0.76, 0.6947], ["O", 0.106, 0.5724, 0.913], ["O", 0.1684, 0.0634, 0.805], ["Hf", 0.0754, 0.5694, 0.7453], ["O", 0.9416, 0.3805, 0.7329], ["Ge", 0.3317, 0.9878, 0.9458], ["O", 0.5896, 0.5517, 0.8116], ["Hf", 0.8551, 0.4307, 0.6492], ["O", 0.3291, 0.4827, 0.8542], ["Ge", 0.2997, 0.1203, 0.7082], ["O", 0.1115, 0.8185, 0.669], ["O", 0.6728, 0.3094, 0.9606], ["Hf", 0.1921, 0.1801, 0.9364], ["Ge", 0.5858, 0.3246, 0.7357], ["O", 0.9684, 0.3476, 0.8769], ["Hf", 0.8372, 0.9886, 0.9399], ["O", 0.373, 0.3257, 0.9185], ["Ge", 0.0912, 0.804, 0.705], ["O", 0.7641, 0.8666, 0.7425], ["O", 0.231, 0.9501, 0.7208], ["Hf", 0.1759, 0.4808, 0.6436], ["O", 0.5215, 0.861, 0.7107], ["O", 0.3581, 0.6549, 0.6673], ["O", 0.3579, 0.9584, 0.8148], ["O", 0.057, 0.7527, 0.8809], ["Ge", 0.644, 0.4243, 0.9], ["O", 0.2641, 0.341, 0.965], ["O", 0.1585, 0.0607, 0.6523], ["O", 0.9957, 0.4832, 0.6177], ["Hf", 0.3024, 0.0016, 0.6449], ["Ge", 0.4786, 0.9003, 0.8148], ["O", 0.4133, 0.123, 0.6815], ["Ge", 0.9661, 0.2313, 0.9], ["O", 0.1562, 0.8757, 0.6169], ["O", 0.7921, 0.1239, 0.9619], ["O", 0.1591, 0.5342, 0.9712], ["O", 0.4009, 0.9032, 0.6685], ["O", 0.0204, 0.46, 0.6684], ["Ge", 0.6242, 0.5403, 0.7773], ["O", 0.0846, 0.3184, 0.9287], ["O", 0.6403, 0.2001, 0.7278], ["Hf", 0.0721, 0.9281, 0.8891], ["O", 0.817, 0.8517, 0.6588], ["Ge", 0.6695, 0.5436, 0.6843], ["O", 0.1518, 0.3449, 0.6156], ["O", 0.1931, 0.7018, 0.7089], ["O", 0.1608, 0.1492, 0.7036], ["O", 0.8671, 0.6684, 0.615], ["Hf", 0.9636, 0.8163, 0.6411], ["Ge", 0.5223, 0.3638, 0.6306], ["O", 0.0322, 0.909, 0.7615], ["O", 0.3914, 0.1882, 0.6198], ["O", 0.8279, 0.5891, 0.6667], ["O", 0.3124, 0.1263, 0.9631], ["O", 0.2164, 0.3566, 0.6672], ["Ge", 0.016, 0.9099, 0.7971], ["O", 0.495, 0.0143, 0.9649], ["Ge", 0.393, 0.6268, 0.7723], ["O", 0.8636, 0.6673, 0.9608], ["Hf", 0.7336, 0.9498, 0.7808], ["O", 0.6314, 0.6721, 0.694], ["O", 0.4154, 0.24, 0.8275], ["O", 0.0128, 0.0528, 0.9618], ["Hf", 0.643, 0.1561, 0.9362], ["O", 0.7698, 0.0868, 0.7087], ["O", 0.189, 0.0009, 0.9214], ["O", 0.5414, 0.5416, 0.9674], ["Ge", 0.0115, 0.6169, 0.8183], ["O", 0.0364, 0.5751, 0.7849], ["O", 0.6757, 0.3666, 0.6179], ["Hf", 0.598, 0.0788, 0.6868], ["O", 0.8302, 0.5573, 0.9047], ["O", 0.9236, 0.8403, 0.7075], ["Ge", 0.7995, 0.6674, 0.929], ["O", 0.2686, 0.5988, 0.7482], ["O", 0.8193, 0.138, 0.7657], ["Ge", 0.2905, 0.0648, 0.8281], ["O", 0.503, 0.57, 0.7589], ["O", 0.0304, 0.1066, 0.9019], ["O", 0.8687, 0.8352, 0.9142], ["O", 0.1415, 0.6039, 0.8414], ["O", 0.4486, 0.9639, 0.6183], ["O", 0.2076, 0.0277, 0.8598], ["O", 0.8844, 0.5203, 0.8422], ["Ge", 0.1758, 0.5062, 0.9356], ["O", 0.7952, 0.6631, 0.7688], ["O", 0.5903, 0.4478, 0.8685], ["O", 0.7929, 0.1074, 0.9112]]}, "structure_after_r2scan": {"lattice_angstrom": [[9.567, 5.524, 0.0], [-9.567, 5.524, 0.0], [0.0, 0.0, 48.428]], "sites_fractional": [["Ga", 0.9961, 0.4972, 0.5798], ["Ga", 0.1612, 0.8366, 0.5796], ["Ga", 0.993, 0.9987, 0.5788], ["Ga", 0.1616, 0.3341, 0.5794], ["Ga", 0.3268, 0.6633, 0.5779], ["Ga", 0.3357, 0.1702, 0.5796], ["Ga", 0.4965, 0.5022, 0.5779], ["Ga", 0.6654, 0.8354, 0.5789], ["Ga", 0.4939, 0.9992, 0.58], ["Ga", 0.6681, 0.3373, 0.579], ["Ga", 0.8332, 0.6665, 0.5788], ["Ga", 0.8307, 0.1642, 0.5805], ["N", 0.1617, 0.6688, 0.5668], ["N", 0.3304, 0.0021, 0.5664], ["N", 0.1659, 0.1661, 0.5677], ["N", 0.3297, 0.4995, 0.5651], ["N", 0.4957, 0.8334, 0.5663], ["N", 0.4998, 0.3346, 0.5658], ["N", 0.666, 0.6687, 0.5664], ["N", 0.8293, 0.0003, 0.5651], ["N", 0.6622, 0.1662, 0.5676], ["N", 0.8325, 0.5001, 0.5655], ["N", 0.9974, 0.8354, 0.5653], ["N", 0.9936, 0.3306, 0.5656], ["Ga", 0.1654, 0.6669, 0.5261], ["Ga", 0.333, 0.0003, 0.526], ["Ga", 0.1667, 0.1666, 0.5264], ["Ga", 0.3326, 0.4997, 0.5254], ["Ga", 0.4997, 0.8336, 0.5259], ["Ga", 0.5002, 0.3332, 0.5256], ["Ga", 0.6672, 0.6674, 0.5259], ["Ga", 0.8329, 0.0004, 0.5255], ["Ga", 0.6665, 0.1665, 0.5265], ["Ga", 0.8337, 0.5, 0.5257], ["Ga", 0.9998, 0.8337, 0.5256], ["Ga", 0.9987, 0.3327, 0.526], ["N", 0.0, 0.5, 0.5125], ["N", 0.1667, 0.8333, 0.5125], ["N", 0.0, 0.0, 0.5125], ["N", 0.1667, 0.3333, 0.5125], ["N", 0.3333, 0.6667, 0.5125], ["N", 0.3333, 0.1667, 0.5125], ["N", 0.5, 0.5, 0.5125], ["N", 0.6667, 0.8333, 0.5125], ["N", 0.5, 0.0, 0.5125], ["N", 0.6667, 0.3333, 0.5125], ["N", 0.8333, 0.6667, 0.5125], ["N", 0.8333, 0.1667, 0.5125], ["Ga", 0.0, 0.5, 0.4721], ["Ga", 0.1667, 0.8333, 0.4721], ["Ga", 0.0, 0.0, 0.4721], ["Ga", 0.1667, 0.3333, 0.4721], ["Ga", 0.3333, 0.6667, 0.4721], ["Ga", 0.3333, 0.1667, 0.4721], ["Ga", 0.5, 0.5, 0.4721], ["Ga", 0.6667, 0.8333, 0.4721], ["Ga", 0.5, 0.0, 0.4721], ["Ga", 0.6667, 0.3333, 0.4721], ["Ga", 0.8333, 0.6667, 0.4721], ["Ga", 0.8333, 0.1667, 0.4721], ["N", 0.1667, 0.6667, 0.4589], ["N", 0.3333, 1.0, 0.4589], ["N", 0.1667, 0.1667, 0.4589], ["N", 0.3333, 0.5, 0.4589], ["N", 0.5, 0.8333, 0.4589], ["N", 0.5, 0.3333, 0.4589], ["N", 0.6667, 0.6667, 0.4589], ["N", 0.8333, 1.0, 0.4589], ["N", 0.6667, 0.1667, 0.4589], ["N", 0.8333, 0.5, 0.4589], ["N", 0.0, 0.8333, 0.4589], ["N", 1.0, 0.3333, 0.4589], ["Ga", 0.1667, 0.6667, 0.4185], ["Ga", 0.3333, 1.0, 0.4185], ["Ga", 0.1667, 0.1667, 0.4185], ["Ga", 0.3333, 0.5, 0.4185], ["Ga", 0.5, 0.8333, 0.4185], ["Ga", 0.5, 0.3333, 0.4185], ["Ga", 0.6667, 0.6667, 0.4185], ["Ga", 0.8333, 1.0, 0.4185], ["Ga", 0.6667, 0.1667, 0.4185], ["Ga", 0.8333, 0.5, 0.4185], ["Ga", 0.0, 0.8333, 0.4185], ["Ga", 1.0, 0.3333, 0.4185], ["N", 0.0, 0.5, 0.4053], ["N", 0.1667, 0.8333, 0.4053], ["N", 0.0, 0.0, 0.4053], ["N", 0.1667, 0.3333, 0.4053], ["N", 0.3333, 0.6667, 0.4053], ["N", 0.3333, 0.1667, 0.4053], ["N", 0.5, 0.5, 0.4053], ["N", 0.6667, 0.8333, 0.4053], ["N", 0.5, 0.0, 0.4053], ["N", 0.6667, 0.3333, 0.4053], ["N", 0.8333, 0.6667, 0.4053], ["N", 0.8333, 0.1667, 0.4053], ["Ga", 0.0, 0.5, 0.3649], ["Ga", 0.1667, 0.8333, 0.3649], ["Ga", 0.0, 0.0, 0.3649], ["Ga", 0.1667, 0.3333, 0.3649], ["Ga", 0.3333, 0.6667, 0.3649], ["Ga", 0.3333, 0.1667, 0.3649], ["Ga", 0.5, 0.5, 0.3649], ["Ga", 0.6667, 0.8333, 0.3649], ["Ga", 0.5, 0.0, 0.3649], ["Ga", 0.6667, 0.3333, 0.3649], ["Ga", 0.8333, 0.6667, 0.3649], ["Ga", 0.8333, 0.1667, 0.3649], ["N", 0.1667, 0.6667, 0.3516], ["N", 0.3333, 1.0, 0.3516], ["N", 0.1667, 0.1667, 0.3516], ["N", 0.3333, 0.5, 0.3516], ["N", 0.5, 0.8333, 0.3516], ["N", 0.5, 0.3333, 0.3516], ["N", 0.6667, 0.6667, 0.3516], ["N", 0.8333, 1.0, 0.3516], ["N", 0.6667, 0.1667, 0.3516], ["N", 0.8333, 0.5, 0.3516], ["N", 0.0, 0.8333, 0.3516], ["N", 1.0, 0.3333, 0.3516], ["H", 0.3333, 1.0, 0.3306], ["H", 0.1667, 0.1667, 0.3306], ["H", 0.3333, 0.5, 0.3306], ["H", 0.5, 0.8333, 0.3306], ["H", 0.6667, 0.6667, 0.3306], ["H", 0.6667, 0.1667, 0.3306], ["H", 0.8333, 0.5, 0.3306], ["H", 0.0, 0.8333, 0.3306], ["H", 1.0, 0.3333, 0.3306], ["Ga", 0.0145, 0.5021, 0.0], ["Ga", 0.1728, 0.837, 0.9991], ["Ga", 0.0034, 0.0051, 0.0005], ["Ga", 0.1791, 0.3364, 0.9993], ["Ga", 0.3209, 0.6584, 0.0012], ["Ga", 0.3365, 0.1651, 0.001], ["Ga", 0.5044, 0.5009, 0.0034], ["Ga", 0.6686, 0.8276, 0.9988], ["Ga", 0.5018, 0.0002, 0.002], ["Ga", 0.6701, 0.3304, 0.9979], ["Ga", 0.8365, 0.6659, 0.9987], ["Ga", 0.8286, 0.1602, 0.9996], ["N", 0.1662, 0.6715, 0.015], ["N", 0.3352, 0.9999, 0.0147], ["N", 0.1705, 0.1675, 0.0138], ["N", 0.3365, 0.503, 0.0144], ["N", 0.4977, 0.8259, 0.0113], ["N", 0.5044, 0.3314, 0.0132], ["N", 0.6751, 0.6685, 0.0142], ["N", 0.8331, 0.9969, 0.0133], ["N", 0.6694, 0.1668, 0.0143], ["N", 0.8411, 0.4989, 0.0111], ["N", 0.0038, 0.8363, 0.0115], ["N", 0.0034, 0.3281, 0.0112], ["Ga", 0.1664, 0.6679, 0.0545], ["Ga", 0.333, 0.9997, 0.0541], ["Ga", 0.1671, 0.1667, 0.0537], ["Ga", 0.3333, 0.5003, 0.0543], ["Ga", 0.5, 0.832, 0.053], ["Ga", 0.5009, 0.332, 0.0535], ["Ga", 0.669, 0.6682, 0.0539], ["Ga", 0.8332, 0.9996, 0.0534], ["Ga", 0.6674, 0.1675, 0.0538], ["Ga", 0.8341, 0.4997, 0.0525], ["Ga", 0.0007, 0.8338, 0.0527], ["Ga", 0.0001, 0.3319, 0.0528], ["N", 0.0, 0.5, 0.0668], ["N", 0.1667, 0.8333, 0.0668], ["N", 0.0, 0.0, 0.0668], ["N", 0.1667, 0.3333, 0.0668], ["N", 0.3333, 0.6667, 0.0668], ["N", 0.3333, 0.1667, 0.0668], ["N", 0.5, 0.5, 0.0668], ["N", 0.6667, 0.8333, 0.0668], ["N", 0.5, 0.0, 0.0668], ["N", 0.6667, 0.3333, 0.0668], ["N", 0.8333, 0.6667, 0.0668], ["N", 0.8333, 0.1667, 0.0668], ["Ga", 0.0, 0.5, 0.1073], ["Ga", 0.1667, 0.8333, 0.1073], ["Ga", 0.0, 0.0, 0.1073], ["Ga", 0.1667, 0.3333, 0.1073], ["Ga", 0.3333, 0.6667, 0.1073], ["Ga", 0.3333, 0.1667, 0.1073], ["Ga", 0.5, 0.5, 0.1073], ["Ga", 0.6667, 0.8333, 0.1073], ["Ga", 0.5, 0.0, 0.1073], ["Ga", 0.6667, 0.3333, 0.1073], ["Ga", 0.8333, 0.6667, 0.1073], ["Ga", 0.8333, 0.1667, 0.1073], ["N", 0.1667, 0.6667, 0.1205], ["N", 0.3333, 1.0, 0.1205], ["N", 0.1667, 0.1667, 0.1205], ["N", 0.3333, 0.5, 0.1205], ["N", 0.5, 0.8333, 0.1205], ["N", 0.5, 0.3333, 0.1205], ["N", 0.6667, 0.6667, 0.1205], ["N", 0.8333, 1.0, 0.1205], ["N", 0.6667, 0.1667, 0.1205], ["N", 0.8333, 0.5, 0.1205], ["N", 0.0, 0.8333, 0.1205], ["N", 1.0, 0.3333, 0.1205], ["Ga", 0.1667, 0.6667, 0.1609], ["Ga", 0.3333, 1.0, 0.1609], ["Ga", 0.1667, 0.1667, 0.1609], ["Ga", 0.3333, 0.5, 0.1609], ["Ga", 0.5, 0.8333, 0.1609], ["Ga", 0.5, 0.3333, 0.1609], ["Ga", 0.6667, 0.6667, 0.1609], ["Ga", 0.8333, 1.0, 0.1609], ["Ga", 0.6667, 0.1667, 0.1609], ["Ga", 0.8333, 0.5, 0.1609], ["Ga", 0.0, 0.8333, 0.1609], ["Ga", 1.0, 0.3333, 0.1609], ["N", 0.0, 0.5, 0.1741], ["N", 0.1667, 0.8333, 0.1741], ["N", 0.0, 0.0, 0.1741], ["N", 0.1667, 0.3333, 0.1741], ["N", 0.3333, 0.6667, 0.1741], ["N", 0.3333, 0.1667, 0.1741], ["N", 0.5, 0.5, 0.1741], ["N", 0.6667, 0.8333, 0.1741], ["N", 0.5, 0.0, 0.1741], ["N", 0.6667, 0.3333, 0.1741], ["N", 0.8333, 0.6667, 0.1741], ["N", 0.8333, 0.1667, 0.1741], ["Ga", 0.0, 0.5, 0.2145], ["Ga", 0.1667, 0.8333, 0.2145], ["Ga", 0.0, 0.0, 0.2145], ["Ga", 0.1667, 0.3333, 0.2145], ["Ga", 0.3333, 0.6667, 0.2145], ["Ga", 0.3333, 0.1667, 0.2145], ["Ga", 0.5, 0.5, 0.2145], ["Ga", 0.6667, 0.8333, 0.2145], ["Ga", 0.5, 0.0, 0.2145], ["Ga", 0.6667, 0.3333, 0.2145], ["Ga", 0.8333, 0.6667, 0.2145], ["Ga", 0.8333, 0.1667, 0.2145], ["N", 0.1667, 0.6667, 0.2277], ["N", 0.3333, 1.0, 0.2277], ["N", 0.1667, 0.1667, 0.2277], ["N", 0.3333, 0.5, 0.2277], ["N", 0.5, 0.8333, 0.2277], ["N", 0.5, 0.3333, 0.2277], ["N", 0.6667, 0.6667, 0.2277], ["N", 0.8333, 1.0, 0.2277], ["N", 0.6667, 0.1667, 0.2277], ["N", 0.8333, 0.5, 0.2277], ["N", 0.0, 0.8333, 0.2277], ["N", 1.0, 0.3333, 0.2277], ["H", 0.3333, 1.0, 0.2488], ["H", 0.1667, 0.1667, 0.2488], ["H", 0.3333, 0.5, 0.2488], ["H", 0.5, 0.8333, 0.2488], ["H", 0.6667, 0.6667, 0.2488], ["H", 0.6667, 0.1667, 0.2488], ["H", 0.8333, 0.5, 0.2488], ["H", 0.0, 0.8333, 0.2488], ["H", 1.0, 0.3333, 0.2488], ["O", 0.9421, 0.9675, 0.6159], ["Hf", 0.4769, 0.8183, 0.6371], ["O", 0.0293, 0.7886, 0.8173], ["O", 0.2103, 0.8344, 0.9621], ["O", 0.6753, 0.4744, 0.7165], ["O", 0.6562, 0.017, 0.8129], ["O", 0.4004, 0.2372, 0.7334], ["O", 0.3223, 0.657, 0.6163], ["O", 0.9438, 0.1272, 0.6639], ["O", 0.6085, 0.3803, 0.7702], ["O", 0.8095, 0.1362, 0.6178], ["O", 0.7004, 0.835, 0.9611], ["O", 0.868, 0.9289, 0.803], ["Ge", 0.4304, 0.4697, 0.9405], ["O", 0.6641, 0.2828, 0.9034], ["Hf", 0.994, 0.555, 0.8798], ["O", 0.4364, 0.7708, 0.8397], ["Hf", 0.7349, 0.8754, 0.6975], ["Ge", 0.2973, 0.5989, 0.8353], ["O", 0.7107, 0.2517, 0.667], ["O", 0.2974, 0.5423, 0.8013], ["O", 0.9814, 0.6847, 0.7317], ["O", 0.4481, 0.0444, 0.9182], ["O", 0.5323, 0.3984, 0.6658], ["Ge", 0.8227, 0.0079, 0.6375], ["Hf", 0.4669, 0.427, 0.8406], ["Ge", 0.1211, 0.1864, 0.6686], ["O", 0.6201, 0.5483, 0.9199], ["O", 0.6511, 0.85, 0.6171], ["O", 0.3618, 0.5768, 0.9304], ["O", 0.4901, 0.4878, 0.6155], ["Ge", 0.8081, 0.212, 0.7347], ["Ge", 0.8777, 0.7916, 0.7436], ["O", 0.4987, 0.8137, 0.7827], ["O", 0.6585, 0.9584, 0.6637], ["Ge", 0.3563, 0.7635, 0.6947], ["O", 0.1192, 0.5808, 0.9119], ["O", 0.1728, 0.0664, 0.8044], ["Hf", 0.0741, 0.5734, 0.745], ["O", 0.9405, 0.3829, 0.7335], ["Ge", 0.3309, 0.9895, 0.9456], ["O", 0.5834, 0.5523, 0.8115], ["Hf", 0.8549, 0.4345, 0.649], ["O", 0.3299, 0.4844, 0.8538], ["Ge", 0.294, 0.1219, 0.708], ["O", 0.1056, 0.8209, 0.6692], ["O", 0.6761, 0.3103, 0.9607], ["Hf", 0.1912, 0.1821, 0.9366], ["Ge", 0.5796, 0.3243, 0.7359], ["O", 0.9696, 0.3501, 0.8771], ["Hf", 0.8359, 0.9881, 0.94], ["O", 0.3704, 0.3263, 0.918], ["Ge", 0.0842, 0.8059, 0.7051], ["O", 0.7569, 0.8651, 0.7434], ["O", 0.2218, 0.9524, 0.721], ["Hf", 0.1746, 0.484, 0.6433], ["O", 0.5186, 0.8617, 0.7107], ["O", 0.3549, 0.658, 0.6675], ["O", 0.3595, 0.9603, 0.8161], ["O", 0.0598, 0.7576, 0.8813], ["Ge", 0.6513, 0.4276, 0.8994], ["O", 0.2638, 0.3424, 0.965], ["O", 0.1595, 0.0657, 0.6521], ["O", 0.9944, 0.4857, 0.6175], ["Hf", 0.3017, 0.0047, 0.6445], ["Ge", 0.4813, 0.9037, 0.8157], ["O", 0.4093, 0.123, 0.6819], ["Ge", 0.9659, 0.2333, 0.9002], ["O", 0.154, 0.8771, 0.6171], ["O", 0.7907, 0.1221, 0.9622], ["O", 0.1614, 0.5387, 0.9708], ["O", 0.3988, 0.9052, 0.6684], ["O", 0.0194, 0.4638, 0.6684], ["Ge", 0.6192, 0.5415, 0.7772], ["O", 0.085, 0.3225, 0.9288], ["O", 0.6391, 0.2038, 0.7279], ["Hf", 0.0707, 0.9305, 0.8894], ["O", 0.8214, 0.8637, 0.6601], ["Ge", 0.6633, 0.5417, 0.6842], ["O", 0.1498, 0.3454, 0.6158], ["O", 0.1897, 0.7069, 0.7089], ["O", 0.1585, 0.1553, 0.7029], ["O", 0.8625, 0.6708, 0.6157], ["Hf", 0.9616, 0.822, 0.641], ["Ge", 0.5207, 0.3648, 0.6304], ["O", 0.0277, 0.9103, 0.7615], ["O", 0.3904, 0.1894, 0.6196], ["O", 0.8233, 0.5883, 0.6676], ["O", 0.3126, 0.1287, 0.9631], ["O", 0.2225, 0.3654, 0.667], ["Ge", 0.0172, 0.9144, 0.797], ["O", 0.4946, 0.0172, 0.965], ["Ge", 0.3917, 0.633, 0.7721], ["O", 0.8665, 0.6693, 0.9611], ["Hf", 0.734, 0.9537, 0.7811], ["O", 0.6239, 0.6704, 0.693], ["O", 0.4164, 0.2415, 0.8289], ["O", 0.0113, 0.0529, 0.962], ["Hf", 0.6431, 0.1564, 0.9363], ["O", 0.7683, 0.0893, 0.7086], ["O", 0.1896, 0.0031, 0.9214], ["O", 0.5446, 0.5331, 0.9673], ["Ge", 0.0136, 0.622, 0.8183], ["O", 0.0385, 0.5815, 0.7847], ["O", 0.6746, 0.3683, 0.6179], ["Hf", 0.5972, 0.0833, 0.6867], ["O", 0.8365, 0.5574, 0.9053], ["O", 0.9161, 0.84, 0.7082], ["Ge", 0.8021, 0.6674, 0.9293], ["O", 0.2697, 0.6088, 0.7477], ["O", 0.8145, 0.1394, 0.7656], ["Ge", 0.2903, 0.0665, 0.8284], ["O", 0.4998, 0.5734, 0.7589], ["O", 0.03, 0.1088, 0.9025], ["O", 0.8694, 0.8347, 0.9144], ["O", 0.1458, 0.6113, 0.8414], ["O", 0.447, 0.965, 0.6182], ["O", 0.2029, 0.0308, 0.8597], ["O", 0.8885, 0.5249, 0.8424], ["Ge", 0.1818, 0.5107, 0.9355], ["O", 0.791, 0.6645, 0.7697], ["O", 0.6006, 0.4569, 0.8682], ["O", 0.7933, 0.1093, 0.9114]]}, "definitions": "The barrier for holes is the channel's valence edge less the insulator's, and that for electrons is the insulator's conduction edge less the channel's. By our own rule, the glass's valence edge passes over one filled level for every 20 anions, which in oxides usually puts it 0.2 to 0.7 eV under the highest, and with nitrogen can put it further. Its conduction edge passes over up to as many empty levels that are spread over fewer than ten atoms.", "run_times": ["r²SCAN and HSE06 on the channel's crystal (4 atoms): 11 s on 16 vCPUs (Intel Xeon).", "melt, quench and vibrations of the glass with PET-MAD, 6 runs (105 atoms): 1,406 to 3,034 s each on 4 vCPUs (AMD EPYC).", "r²SCAN relaxation of the glass in the DFT code, 6 runs (105 atoms): 197 to 761 s each on 16 vCPUs (Intel Xeon).", "levels of the glass in the DFT code, once with HSE06 and twice with dielectric-dependent PBE0, 6 runs (105 atoms): 681 to 1,047 s each on 16 vCPUs (Intel Xeon).", "melt and quench of the insulator on the channel with PET-MAD, 10 runs (291 atoms): 1,148 to 2,631 s each on 16 vCPUs (AMD EPYC).", "r²SCAN relaxation of the stack in the DFT code, 10 runs (381 atoms): 416 to 1,495 s each on 16 vCPUs (Intel Xeon)."]}